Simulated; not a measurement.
{"formula": "Sc2Ni2Cu", "space_group": "P4/mbm", "property": "electric field gradients and quadrupole couplings", "method": {"name": "r²SCAN", "program": "our DFT code", "known_error": "In our tests on 74 crystals, 83 quadrupole couplings of various elements lay typically 10% from the measured ones, and within 25% four times in five, though small ones can be far off."}, "notes": ["The gradients are for atoms at rest. Vzz is the tensor's principal value of largest size. A coupling is the size of eQVzz/h, for the isotope's tabulated quadrupole moment Q (Stone, IAEA, INDC(NDS)-0833, 2021).", "The gradient at Ni is less sure than the known error says. In our repeats of gradients over 0.3 × 10²¹ V/m² that passed our other checks, our DFT code's and VASP's sizes differed by over a quarter at 17 of 48 sites of Ni and 12 of 44 of Ir, against 4% of all others."], "caution": "Some of these results are doubtful; see the notes after them.", "structure": {"cell": {"a": 6.693, "c": 3.428}, "sites": [["Sc", "4g", 0.174, 0.674, 0], ["Ni", "4h", 0.3718, 0.8718, 0.5], ["Cu", "2b", 0, 0, 0.5]], "relaxed_in": "r²SCAN", "starting_structure": "a calculated one from the Alexandria database"}, "values": {"sites": {"Sc": {"Vzz_1e21_V_per_m2": 2.24, "asymmetry": 0.47, "isotope": "45Sc", "quadrupole_coupling_size_MHz": 11.9, "highest_NQR_line_MHz": 2.49}, "Ni": {"Vzz_1e21_V_per_m2": 5.67, "asymmetry": 0.27, "isotope": "61Ni", "quadrupole_coupling_size_MHz": 22.2, "highest_NQR_line_MHz": 11.2}, "Cu": {"Vzz_1e21_V_per_m2": 5.19, "asymmetry": 0.0, "Vzz_axis": "along c", "isotope": "63Cu", "quadrupole_coupling_size_MHz": 27.6, "highest_NQR_line_MHz": 13.8}}}, "ground_state": {"method": "r²SCAN", "program": "our DFT code", "energy_above_hull_meV_per_atom": 68, "magnetic_order": "none"}, "notes_on_the_results": {"notes": ["By Löwdin's projections, Cu's d orbitals hold 9.74 electrons, and dxy + dx²−y² − (dxz + dyz)/2 − dz² is −0.03, with z along the axis of Vzz. These counts move charge from anions to cations, so they compare only between sites with like neighbours, and to about 0.03 electron. A positive imbalance makes Vzz more positive, but uneven p orbitals, which aren't counted, often outweigh it.", "At Sc and Ni, a coarser mesh of k-points may change the gradient by up to a quarter, or by 0.04 × 10²¹ V/m² where it is small.", "The remaining notes are on the crystal's structure and ground state.", "Another structure of this formula, one from Alexandria in space group Immm, lies 68 meV per atom below the crystal."]}, "run_times": {"this_property": ["Our DFT code, r²SCAN single point with electric field gradients (10 atoms, 2,448 k-points): 39 s on 16 vCPUs (Intel Xeon).", "Our DFT code, r²SCAN single point with electric field gradients (10 atoms, 1,176 k-points): 67 s on 4 vCPUs (Intel Xeon).", "Our DFT code, r²SCAN single point (10 atoms, 576 k-points): 62 s on 4 vCPUs (Intel Xeon).", "Together these used 19 vCPU-minutes."]}}